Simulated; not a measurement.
{"series": "CH3CH(CH)OH*, on the clean faces of conductors", "what_changes": "the face", "about": "These values are gathered from the members' own records, and the series may have further members that aren't given here. A pair of members is compared in the methods that have both. The methods disagree on it if two put it in opposite orders, each by more than any stated margin, and it's otherwise too close to tell if one is within that margin. Signs are counted likewise. A percentage is null where the mean size is within the margin. Agreement between methods doesn't show that they're right.", "quantities": [{"quantity": "the energy of 3 CH4(g) + H2O(g) → CH3CH(CH)OH* + 4 H2(g), in eV", "methods_and_checks": ["Plane-wave PAW DFT. rev-vdW-DF2 made the structures and vibrations, from starts that learned potentials proposed, and r²SCAN+rVV10, optB88-vdW and RPBE are single points on those structures. optB88-vdW is close kin to rev-vdW-DF2, so their agreement shows little, and RPBE has no dispersion, so it binds large fragments too weakly. A star marks what is adsorbed. Each fragment is alone in its cell on a clean face, where a film that grows is crowded and rough. Energies are electronic, with no zero-point energy unless they say so. Against 9 binding energies of H, O and small molecules on Ru, Rh and Ir, derived from measurements, the mean absolute error was 0.33 eV (29% of the mean size) in rev-vdW-DF2, 0.49 (43%) in r²SCAN+rVV10, 0.33 (29%) in optB88-vdW and 0.29 (25%) in RPBE. In rev-vdW-DF2, all of them were too strong. RPBE's error is mostly that of NH₃ and two alkanes, which it binds too weakly or not at all. In rev-vdW-DF2, 7 differences between them of over 0.2 eV (0.61 on average) were 25% off, and 100% had the right sign. So rev-vdW-DF2 missed our pass mark (0.2 eV and 25%, with differences under 50% off and 85% right in sign). Trends between faces are barely tested. No measured case had a halogen, a precursor or a large ligand, or was on Mo or a compound."], "members": [{"member": "Co(0001)", "rev-vdW-DF2": 2.44, "r²SCAN+rVV10": 2.74, "optB88-vdW": 2.45, "RPBE": 3.99}, {"member": "Rh(111)", "note": "In DFT 2 of its 5 starts didn't stay whole, and the lowest of those became CH3CH(C)OH* + H*, so this minimum may be a high and short-lived one, whose energy is no guide to how strongly the face binds it.", "rev-vdW-DF2": 2.14, "r²SCAN+rVV10": 2.23, "optB88-vdW": 2.13, "RPBE": 3.67}], "agreement": {"margin": 0.05, "all methods but RPBE": {"on_each_member's_sign": {"agree": 2, "disagree": 0}, "on_each_pair's_order": {"agree": 1, "disagree": 0}}, "all methods": {"on_each_member's_sign": {"agree": 2, "disagree": 0}, "on_each_pair's_order": {"agree": 1, "disagree": 0}}, "r²SCAN+rVV10 against rev-vdW-DF2": {"on_each_member's_sign": {"agree": 2, "disagree": 0}, "on_each_pair's_order": {"agree": 1, "disagree": 0}, "mean_difference": 0.195, "mean_absolute_difference_as_percent_of_the_mean_size": 8.5, "mean_absolute_difference_in_changes_between_members_as_percent_of_their_mean_size": 70.0}, "optB88-vdW against rev-vdW-DF2": {"on_each_member's_sign": {"agree": 2, "disagree": 0}, "on_each_pair's_order": {"agree": 1, "disagree": 0}, "mean_difference": 0.0, "mean_absolute_difference_as_percent_of_the_mean_size": 0.4, "mean_absolute_difference_in_changes_between_members_as_percent_of_their_mean_size": 6.7}, "RPBE against rev-vdW-DF2": {"on_each_member's_sign": {"agree": 2, "disagree": 0}, "on_each_pair's_order": {"agree": 1, "disagree": 0}, "mean_difference": 1.54, "mean_absolute_difference_as_percent_of_the_mean_size": 67.2, "mean_absolute_difference_in_changes_between_members_as_percent_of_their_mean_size": 6.7}}}]}